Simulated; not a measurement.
{"formula": "Ba4Zr3O10", "space_group": "I4/mmm", "property": "point defect", "of": {"defect": "O vacancy", "site": ["O", "4e", 0, 0, 0.0695]}, "method": {"name": "HSE06 supercell at one k-point, with the atoms held where r²SCAN left them after a search in PBEsol, and corrected for its size", "program": "VASP 6.6.1, with our DFT code for the band gap and the permittivities, and pydefect 0.10.1 for the correction", "known_error": "Seven anion vacancies' levels were 0.5 eV from measured ones on average."}, "notes": ["The remaining notes are on the crystal's structure and ground state.", "The gap in r²SCAN is typically 20 to 30% too narrow, by our tests."], "caution": "Some of these results are doubtful; see the notes after them.", "structure": {"cell": {"a": 4.204, "c": 30.258}, "sites": [["Ba", "4e", 0, 0, 0.2963], ["Ba", "4e", 0, 0, 0.4311], ["Zr", "2a", 0, 0, 0], ["Zr", "4e", 0, 0, 0.1399], ["O", "4c", 0, 0.5, 0], ["O", "4e", 0, 0, 0.0695], ["O", "4e", 0, 0, 0.2089], ["O", "8g", 0, 0.5, 0.139]], "relaxed_in": "r²SCAN", "starting_structure": "a calculated one from the Alexandria database"}, "values": {"host_band_gap_eV": 4.69, "stable_charges": [2, 1, 0], "further_charges_may_be_stable": true, "transition_levels": [{"charges": "+2/+1", "above_valence_band_eV": 3.52, "below_conduction_band_eV": 1.16}, {"charges": "+1/0", "above_valence_band_eV": 4.3, "below_conduction_band_eV": 0.38}]}, "ground_state": {"method": "r²SCAN", "program": "our DFT code", "energy_above_hull_meV_per_atom": 0, "magnetic_order": "none"}, "notes_on_the_results": {"notes": ["Charges from +2 to 0 were calculated, in a supercell of 85 atoms whose images lie 9.4 Å apart. There, at one mean-value k-point, away from Γ, VASP relaxed eight defect structures with PBEsol, and then, with r²SCAN, the best at each charge that the defect held. A relaxation stops, often at its first step in the second functional, once it is predicted to gain under 4 meV more in the first or 8 meV in the second, and that gain is counted. One that runs out of steps may have up to 50 meV left. The size correction (after Kumagai and Oba) uses a static permittivity of 28 to 47 by axis. Of three sites it is on the one that is lowest at a charge of +2, by 0.14 and 0.20 eV in PBEsol. Its other charges were started only there, and on another site its levels may differ. Of the four sites that O has, only three were calculated.", "VASP then ran HSE06 on three of the defect's structures and on the perfect cell, with the atoms held. Those are the states that were stable in r²SCAN or might become so, and the hybrid hasn't tested any other charge. The valence-band top is the perfect cell's highest level, moved by r²SCAN's step from its k-point to the true top, and the gap of 4.7 eV is HSE06's by our DFT code.", "As the Fermi level rises through the gap, the defect's charge goes from +2 to +1, then 0. (+2/+1) lies 3.52 eV above the valence-band top and 1.16 eV below the conduction-band bottom. (+1/0) lies 4.30 eV above the valence-band top and 0.38 eV below the conduction-band bottom. No negative state was found to be stable in the gap.", "Counting from the valence-band top, the study from r²SCAN's energies, in the same gap, has (+2/+1) at 3.53 eV; (+1/0) at 4.37 eV.", "At a charge of +2, its 2 nearest Zr (at first 2.10 to 2.13 Å away) move about 0.2 Å outwards. At a charge of +1, with one unpaired electron and 39% of the atoms' spin on two Zr, its 2 nearest Zr (at first 2.10 to 2.13 Å away) move about 0.1 Å outwards. At a charge of 0, its 2 nearest Zr (at first 2.10 to 2.13 Å away) move about 0.05 Å outwards.", "No run was made at a negative charge, since the search stops where PBEsol shows no level of the defect's own for more electrons, so such a state isn't ruled out.", "HSE06 often makes so wide a gap too narrow, by a few tenths of an eV or, in the widest, by over 2 eV, so levels may lie further from one edge or both than is given, and one just inside the true gap may be missed."]}, "run_times": {"this_property": ["Our DFT code, r²SCAN single point (17 atoms, 49 k-points): 16 s on 4 vCPUs (Intel Xeon Platinum 8124M).", "Our DFT code, HSE06 single point with band energies (17 atoms, 25 k-points, bands at 3 k-points): 31 s on 16 vCPUs (AMD EPYC).", "Our DFT code, r²SCAN single point with band energies (17 atoms, 81 k-points, bands at 4 k-points): 5 s on 16 vCPUs (AMD EPYC).", "Our DFT code, r²SCAN DFPT Γ-point phonons, permittivity and Born charges with their ground state (17 atoms, 49 k-points, further k-points of its own for the field's response): 30 s on 16 vCPUs (AMD EPYC).", "pydefect, finite-size charge corrections, 9 runs: 2 to 3 s each on 4 vCPUs, summing to 21 s.", "Its runs, timed or not, include those on the perfect crystal, and the semilocal search for the defect's structures."]}}